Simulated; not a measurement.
{"formula": "CaMg4In15", "space_group": "P4/mmm", "property": "Bader charges", "method": {"name": "r²SCAN, with Bader's analysis of the density", "program": "our DFT code", "known_error": "In our tests on over 100 crystals, our DFT code's and VASP's mean charges of an element differed by 0.01 e in the median, and by about 0.3 e at most, in perchlorates, where our DFT code's match a calculation with all the electrons."}, "notes": ["Sites are numbered by element in the order of the structure's list, and are given only where an element's atoms differ by 0.05 e or more.", "A Bader charge is not an oxidation state: in a salt it's usually smaller, and in an alloy it also counts how the atoms share the space.", "Our own script averages the atoms' charges, and gives any maximum of the density on a bond between two like atoms of a non-metal or metalloid to those atoms.", "Electrons between the atoms, as in an electride, count as an atom's unless the density has a maximum there."], "structure": {"cell": {"a": 4.618, "c": 23.053}, "sites": [["Ca", "1a", 0, 0, 0], ["Mg", "2g", 0, 0, 0.2016], ["Mg", "2g", 0, 0, 0.4012], ["In", "1c", 0.5, 0.5, 0], ["In", "2e", 0, 0.5, 0.5], ["In", "2h", 0.5, 0.5, 0.2026], ["In", "2h", 0.5, 0.5, 0.4012], ["In", "4i", 0, 0.5, 0.1051], ["In", "4i", 0, 0.5, 0.3016]], "relaxed_in": "r²SCAN", "starting_structure": "a calculated one from the Alexandria database"}, "values": {"mean_charges_e": {"Ca": 1.31, "Mg": 1.45, "In": -0.47}, "charges_of_unlike_sites_e": {"In1": -0.44, "In2": -0.5, "In3": -0.49, "In4": -0.46, "In5": -0.48, "In6": -0.47}, "mean_basin_volumes_Å3": {"Ca": 14.6, "Mg": 8.4, "In": 29.6}}, "ground_state": {"method": "r²SCAN", "program": "our DFT code", "energy_above_hull_meV_per_atom": 20, "magnetic_order": "none"}, "run_times": {"this_property": ["Our DFT code, r²SCAN single point with Bader charges (20 atoms, 400 k-points): 43 s on 16 vCPUs (Intel Xeon)."]}}